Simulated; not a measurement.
{"series": "on hydroxylated hexagonal La₂O₃(0001), with 10.0 OH per nm²: TaL₅ binds at O–H and loses L as HL", "what_changes": "the ligand L", "about": "These values are gathered from the members' own records, and the series may have further members that aren't given here. A pair of members is compared in the methods that have both. The methods disagree on it if two put it in opposite orders, each by more than any stated margin, and it's otherwise too close to tell if one is within that margin. Signs are counted likewise. A percentage is null where the mean size is within the margin. Agreement between methods doesn't show that they're right.", "quantities": [{"quantity": "the adsorption energy, in eV", "methods_and_checks": ["Plane-wave PAW DFT on slabs in the DFT code, with no zero-point terms. A learned potential proposed the structures, r²SCAN+rVV10 converged them, and any other method is a single point on those. This sort of step missed our check against measurements. Against 4 measured apparent activation energies, of silanes with silica's OH and of water with Al–CH₃, with zero-point terms added, r²SCAN+rVV10 was off by 0.27 eV on average (31% of their mean size), and too low in 2. On the same structures the error was 0.26 eV (30%) in HSE06-D3(BJ), 0.28 eV (33%) in rev-vdW-DF2, 0.48 eV (56%) in RPBE. Of 5 differences over 0.3 eV between those cases, r²SCAN+rVV10 had the right sign in 3, and was off by 0.45 eV (55%) on average. One reference was measured in supercritical CO₂, and one is our slope through two measured rates. No barrier of a metal precursor, or on a nitride, was checked. As a rough test of energies, one molecule's ligand exchanges in r²SCAN+rVV10 released this share of a whole cycle's measured heat, which includes the film's condensation: 72% for Al₂O₃. RPBE has no dispersion term, so can put a state that dispersion binds, as it does a large adsorbed molecule, far too high. The methods' agreement is therefore also counted without it."], "members": [{"member": "Cl", "note": "Its own record lists a doubt. In its adsorbed state a bond of the surface's own has already changed. Its path starts with one bond already parted, for which no saddle was located. Its path starts with a bond already parted, so its barrier may be only a later part's. Its largest rise ends at a product far above its lowest.", "r²SCAN+rVV10": -4.1, "HSE06-D3(BJ)": -4.46, "rev-vdW-DF2": -3.58, "RPBE": -2.04, "ωB97M-V": -4.36}, {"member": "NMe₂", "note": "In its adsorbed state a bond of the surface's own has already changed.", "r²SCAN+rVV10": -1.3, "HSE06-D3(BJ)": -1.55, "rev-vdW-DF2": -0.9, "RPBE": 1.51, "ωB97M-V": -1.36}], "agreement": {"margin": 0.03, "all methods but RPBE": {"on_each_member's_sign": {"agree": 2, "disagree": 0}, "on_each_pair's_order": {"agree": 1, "disagree": 0}}, "all methods": {"on_each_member's_sign": {"agree": 1, "disagree": 1}, "on_each_pair's_order": {"agree": 1, "disagree": 0}}, "HSE06-D3(BJ) against r²SCAN+rVV10": {"on_each_member's_sign": {"agree": 2, "disagree": 0}, "on_each_pair's_order": {"agree": 1, "disagree": 0}, "mean_difference": -0.305, "mean_absolute_difference_as_percent_of_the_mean_size": 11.3, "mean_absolute_difference_in_changes_between_members_as_percent_of_their_mean_size": 3.9}, "rev-vdW-DF2 against r²SCAN+rVV10": {"on_each_member's_sign": {"agree": 2, "disagree": 0}, "on_each_pair's_order": {"agree": 1, "disagree": 0}, "mean_difference": 0.46, "mean_absolute_difference_as_percent_of_the_mean_size": 17.0, "mean_absolute_difference_in_changes_between_members_as_percent_of_their_mean_size": 4.3}, "ωB97M-V against r²SCAN+rVV10": {"on_each_member's_sign": {"agree": 2, "disagree": 0}, "on_each_pair's_order": {"agree": 1, "disagree": 0}, "mean_difference": -0.16, "mean_absolute_difference_as_percent_of_the_mean_size": 5.9, "mean_absolute_difference_in_changes_between_members_as_percent_of_their_mean_size": 7.1}, "RPBE against r²SCAN+rVV10": {"on_each_member's_sign": {"agree": 1, "disagree": 1}, "on_each_pair's_order": {"agree": 1, "disagree": 0}, "mean_difference": 2.43, "mean_absolute_difference_as_percent_of_the_mean_size": 90.2, "mean_absolute_difference_in_changes_between_members_as_percent_of_their_mean_size": 26.8}}}, {"quantity": "the reaction energy, in eV", "methods_and_checks": ["Plane-wave PAW DFT on slabs in the DFT code, with no zero-point terms. A learned potential proposed the structures, r²SCAN+rVV10 converged them, and any other method is a single point on those. This sort of step missed our check against measurements. Against 4 measured apparent activation energies, of silanes with silica's OH and of water with Al–CH₃, with zero-point terms added, r²SCAN+rVV10 was off by 0.27 eV on average (31% of their mean size), and too low in 2. On the same structures the error was 0.26 eV (30%) in HSE06-D3(BJ), 0.28 eV (33%) in rev-vdW-DF2, 0.48 eV (56%) in RPBE. Of 5 differences over 0.3 eV between those cases, r²SCAN+rVV10 had the right sign in 3, and was off by 0.45 eV (55%) on average. One reference was measured in supercritical CO₂, and one is our slope through two measured rates. No barrier of a metal precursor, or on a nitride, was checked. As a rough test of energies, one molecule's ligand exchanges in r²SCAN+rVV10 released this share of a whole cycle's measured heat, which includes the film's condensation: 72% for Al₂O₃. RPBE has no dispersion term, so can put a state that dispersion binds, as it does a large adsorbed molecule, far too high. The methods' agreement is therefore also counted without it."], "members": [{"member": "Cl", "note": "Its own record lists a doubt. Its path starts with a bond already parted, so its barrier may be only a later part's. Its largest rise ends at a product far above its lowest.", "r²SCAN+rVV10": -3.34, "HSE06-D3(BJ)": -3.76, "rev-vdW-DF2": -2.99, "RPBE": -1.75, "ωB97M-V": -3.51}, {"member": "NMe₂", "note": "In RPBE another of its products lies lower.", "r²SCAN+rVV10": -1.82, "HSE06-D3(BJ)": -2.14, "rev-vdW-DF2": -1.46, "RPBE": 0.18, "ωB97M-V": -1.89}], "agreement": {"margin": 0.03, "all methods but RPBE": {"on_each_member's_sign": {"agree": 2, "disagree": 0}, "on_each_pair's_order": {"agree": 1, "disagree": 0}}, "all methods": {"on_each_member's_sign": {"agree": 1, "disagree": 1}, "on_each_pair's_order": {"agree": 1, "disagree": 0}}, "HSE06-D3(BJ) against r²SCAN+rVV10": {"on_each_member's_sign": {"agree": 2, "disagree": 0}, "on_each_pair's_order": {"agree": 1, "disagree": 0}, "mean_difference": -0.37, "mean_absolute_difference_as_percent_of_the_mean_size": 14.3, "mean_absolute_difference_in_changes_between_members_as_percent_of_their_mean_size": 6.6}, "rev-vdW-DF2 against r²SCAN+rVV10": {"on_each_member's_sign": {"agree": 2, "disagree": 0}, "on_each_pair's_order": {"agree": 1, "disagree": 0}, "mean_difference": 0.355, "mean_absolute_difference_as_percent_of_the_mean_size": 13.8, "mean_absolute_difference_in_changes_between_members_as_percent_of_their_mean_size": 0.7}, "ωB97M-V against r²SCAN+rVV10": {"on_each_member's_sign": {"agree": 2, "disagree": 0}, "on_each_pair's_order": {"agree": 1, "disagree": 0}, "mean_difference": -0.12, "mean_absolute_difference_as_percent_of_the_mean_size": 4.7, "mean_absolute_difference_in_changes_between_members_as_percent_of_their_mean_size": 6.6}, "RPBE against r²SCAN+rVV10": {"on_each_member's_sign": {"agree": 1, "disagree": 1}, "on_each_pair's_order": {"agree": 1, "disagree": 0}, "mean_difference": 1.79, "mean_absolute_difference_as_percent_of_the_mean_size": 69.6, "mean_absolute_difference_in_changes_between_members_as_percent_of_their_mean_size": 27.0}}}]}